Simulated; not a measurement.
{"formula": "Mg3WN4", "space_group": "Pmn2_1", "property": "spin–orbit splittings at the band edges", "method": {"name": "r²SCAN with spin–orbit coupling", "program": "dft", "known_error": "In our tests on 11 semiconductors with no atom heavier than tellurium, r²SCAN's split-off energies were typically 5% under the measured ones (in Carrier and Wei, arXiv:cond-mat/0403409), while its gaps are usually too narrow, and its spin splittings have had only one test against measurement (Sakano et al., arXiv:1205.3005)."}, "notes": ["The bands, and so the gap, were made self-consistent with spin–orbit coupling, with no atom moved.", "Coordinates of k are in the reciprocal axes of the conventional cell.", "The remaining notes are on the crystal's structure and ground state.", "The gap in r²SCAN is typically 20 to 30% too narrow, by our tests."], "values": {"r²SCAN_gap_without_the_coupling_eV": 4.12, "r²SCAN_gap_with_the_coupling_eV": 4.06, "valence_top_at": "near k = (0.01, 0, 0.38)", "conduction_bottom_at": "near k = (0.5, 0, 0.49)", "valence_spin_splitting_meV": 1, "conduction_spin_splitting_meV": 1, "conduction_spin_splitting_coefficient_α_eV_Å": "under 0.05"}, "structure": {"cell": {"a": 6.734, "b": 5.821, "c": 5.244}, "sites": [["Mg", "2a", 0, 0.1622, 0], ["Mg", "4b", 0.2477, 0.3312, 0.4994], ["W", "2a", 0, 0.8295, 0.4911], ["N", "2a", 0, 0.1361, 0.5978], ["N", "2a", 0, 0.8271, 0.1378], ["N", "4b", 0.2308, 0.6772, 0.5986]], "relaxed_in": "r²SCAN", "starting_structure": "a calculated one from the Open Quantum Materials Database"}, "ground_state": {"method": "r²SCAN", "program": "dft", "energy_above_hull_meV_per_atom": 0, "magnetic_order": "none"}, "notes_on_the_results": {"notes": ["Without the coupling, neither edge is a threefold level that lies clear of the other bands, so no split-off energy is given.", "Spins at the valence edge: the band's two branches lie within 1 meV of each other. The edge lies 0.144 Å⁻¹ from the zone-boundary point k = (0, 0, 0.5), where time reversal makes them meet, and 74 meV higher than the band there. That is more than the splitting, so the edge has been moved by something else, and no Rashba coefficient describes it.", "Spins at the conduction edge: the band's two branches lie 1.0 meV apart. The edge lies 0.012 Å⁻¹ from the zone-boundary point k = (0.5, 0, 0.5), where time reversal makes them meet, and under 1 meV lower than the band there. Near that point they have no splitting that is linear in k, or one with a coefficient under 0.05 eV Å."]}, "run_times": {"this_property": ["r²SCAN+SOC single point with band energies (16 atoms, 48 k-points, with a search for the band edges): 2.8 min on 16 vCPUs (AMD EPYC)."]}}